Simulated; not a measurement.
{"formula": "TlPu(AsO4)2", "space_group": "C2/m", "property": "relaxed structure and formation energy", "method": {"name": "r²SCAN+U (U = 1 eV on Pu)", "program": "dft", "known_error": "On 18 oxides and halides of Np and Pu in our tests, each left out of the fit of its elements' energies, it missed measured formation enthalpies by 0.04 eV per atom on average, but, partly against estimated enthalpies, it put some halides 0.05 to 0.27 too low."}, "notes": ["A learned potential took the relaxation's first steps, and DFT finished it. No distortion of lower symmetry was looked for, except any that an order of spins or orbitals brings, so the crystal may be unstable against one.", "The values with spin–orbit coupling rest on a further run, with no atom moved and the spins started along c. All the others leave it out.", "The hull is built from a list of measured and predicted phases of these elements, in the same method. Most of those were relaxed by a learned potential and then loosely by DFT, which in a few left the potential's cell as it was.", "The energies of the metals with a U, and of O₂, F₂ and Cl₂, each have a shift that is fitted to measured formation enthalpies.", "The density takes Pu's mass number as 244.", "A label such as O1 counts that element's sites, in the structure's order.", "Through its 6 O, Tl shares edges with 2 Pu, and corners with 6 As. Through its 6 O, Pu shares edges with 2 Tl, and corners with 6 As. Through its 4 O, As shares corners with 3 Tl and 3 Pu.", "The formation energy is relative to hcp Tl, Pu's fitted energy, black As (not its usual form) and O₂'s fitted energy.", "Our list of phases has no other structure of this formula, so none was compared.", "The moments on plutonium are the spins alone, without the orbital moment, which opposes the spin and is usually as large or larger. The real moments on plutonium, and their order, may be quite different, or they may vanish.", "Plutonium has no stable isotope, so this crystal is radioactive.", "The formation energy isn't corrected for spin–orbit coupling.", "In our tests on NpO₂ and PuO₂, the gap in r²SCAN+U was 0.9 to 1.4 eV too narrow (against the measured gaps in McCleskey et al., J. Appl. Phys. 113, 013515, 2013).", "r²SCAN+U can choose the wrong magnetic order, or give one to a crystal that really has none."], "caution": "Some of these results are doubtful; see the notes after them.", "values": {"formation_energy_eV_per_atom": -1.805, "energy_above_hull_meV_per_atom": 99, "band_gap_eV": 1.22, "gap_is_direct": false, "least_direct_gap_eV": 1.27, "density_g_per_cm3": 5.73, "volume_Å3_per_atom": 17.55, "magnetic_order": "ferromagnetic", "kind_of_order_is_decided_in_this_method": false, "net_moment_μB_per_formula_unit": 3.0, "band_gap_with_spin_orbit_eV": 1.19, "dimensions_of_bonding": 3, "is_polar": false, "nearest_neighbours_Å": {"As–O": 1.63, "Pu–O": 2.1, "Tl–O": 2.86}, "neighbours": {"Tl": "6 O (2 at 2.86 and 4 at 3.06 Å) [4 more O at 3.44 Å]", "Pu": "6 O (2 at 2.10 and 4 at 2.15 Å) [PuO₆ octahedron]", "As": "4 O (1 at 1.63 and 3 at 1.72 Å) [AsO₄ tetrahedron, angles 103 to 117°]", "O1": "1 As at 1.72 Å and 1 Pu at 2.10 Å", "O2": "1 As at 1.63 Å and 1 Tl at 2.86 Å (As–O–Tl 133°)", "O3": "1 As at 1.72 Å, 1 Pu at 2.15 Å and 1 Tl at 3.06 Å"}, "lowest_mixture_of_other_formulas": [{"formula": "TlAs2O6", "space_group": "P-31m", "share_of_atoms": 0.75, "formation_energy_eV_per_atom": -1.336, "structure_is_from": "OQMD"}, {"formula": "PuO2", "space_group": "Fm-3m", "share_of_atoms": 0.25, "formation_energy_eV_per_atom": -3.613, "structure_is_from": "the Materials Project"}], "energy_above_that_mixture_meV_per_atom": 99}, "structure": {"cell": {"a": 8.748, "b": 5.729, "c": 8.422, "beta": 93.81}, "sites": [["Tl", "2a", 0, 0, 0], ["Pu", "2c", 0, 0, 0.5], ["As", "4i", 0.3695, 0, 0.7148], ["O", "4i", 0.2383, 0, 0.5529], ["O", "4i", 0.3028, 0, 0.8907], ["O", "8j", 0.0191, 0.2606, 0.3179]], "relaxed_in": "r²SCAN+U (U = 1 eV on Pu)", "before_relaxation": {"source": "a calculated one from the Alexandria database", "space_group": "C2/m", "cell": {"a": 9.045, "b": 5.808, "c": 8.625, "beta": 92.13}, "sites": [["Tl", "2a", 0, 0, 0], ["Pu", "2c", 0, 0, 0.5], ["As", "4i", 0.3598, 0, 0.713], ["O", "4i", 0.2271, 0, 0.5583], ["O", "4i", 0.2963, 0, 0.8912], ["O", "8j", 0.0307, 0.2596, 0.3234]]}}, "notes_on_the_results": {"notes": ["Another state ties with parallel spins, which are shown by convention.", "The magnetic order is undecided, since the lowest states are too close to rank with confidence.", "The gap depends on the order: in r²SCAN+U and on the same k-points, another state, with opposed spins and no net moment, has a gap that is 0.05 eV wider.", "Occupations of the f shells' natural orbitals, out of 1 for each spin, with U = 1 eV on Pu: Pu, majority 0.99, 0.98 × 2, 0.32, 0.30, 0.29, 0.03 and minority 0.20, 0.19, 0.17, 0.08, 0.07, 0.05, 0.00. These 5f orbitals are found without spin–orbit coupling, which would mix them, so the real states are combinations of them.", "The electrons with a U may settle in several states, and this is the lowest that a search found in this cell.", "The band gap is indirect, from the zone-boundary point k = (0.5, 0.5, −0.5) to a point near k = (0, 0.48, 0.5). Both edges of the gap belong to the majority spin. The least direct gap within one spin lies at the zone-boundary point k = (0.5, 0.5, −0.5). Here k is in the reciprocal axes of the conventional cell."]}, "run_times": {"relaxation_and_ground_state": ["The learned potential PET-OMat, first guess at the structure, which DFT may not use (12 atoms): 11 s on 4 vCPUs (Intel Xeon).", "r²SCAN+U single point, 12 runs: from 16 s (12 atoms, 30 k-points, light settings) to 72 s (12 atoms, 60 k-points, spin-polarised, light settings) on 4 vCPUs (Intel Xeon), summing to 9.6 min.", "r²SCAN+U single point, 4 runs (spin-polarised): from 23 s (24 atoms, 18 k-points, light settings) to 62 s (12 atoms, 48 k-points) on 16 vCPUs (Intel Xeon), summing to 2.7 min.", "r²SCAN+U search for the lowest filling of the orbitals, 2 runs (12 atoms, 16 k-points, spin-polarised, light settings): 19 to 82 s each on 4 vCPUs (Intel Xeon).", "r²SCAN+U relaxation, 3 runs (spin-polarised): from 74 s (12 atoms, 196 k-points, 2 steps) to 2.8 min (24 atoms, 98 k-points, 2 steps) on 16 vCPUs (Intel Xeon), summing to 6.1 min.", "r²SCAN+U single point with band energies, 2 runs (12 atoms, 196 k-points, spin-polarised): 24 s (bands at 82 k-points) and 38 s (bands at 53 k-points) on 16 vCPUs (Intel Xeon).", "r²SCAN+U single point with band energies (12 atoms, 30 k-points, bands at 16 k-points, spin-polarised): 48 s on 4 vCPUs (Intel Xeon).", "r²SCAN+U+SOC single point with band energies (12 atoms, 30 k-points, bands at 16 k-points): 54 s on 16 vCPUs (Intel Xeon).", "Together these used 3.7 vCPU-hours."]}}